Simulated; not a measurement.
{"formula": "Rb2KZnCl5", "space_group": "I4/mcm", "property": "refractive index and optical absorption", "method": {"name": "r²SCAN+rVV10 by independent particles, moved to HSE06's gap, without excitons, local fields, phonons or spin–orbit coupling", "program": "dft", "known_error": "In our tests on 54 crystals with direct gaps over 1.2 eV, it missed the refractive index measured below the gap by 3% on average, while Abbe numbers were about a quarter too high, and absorption near the edge was often only half the measured."}, "notes": ["The onsets rest on HSE06's gap, which is too narrow in such halides, and leave out excitons, which lower a real edge and so take back part of that error. In our tests on five, that gap lay from 1.5 eV under the measured edge of absorption to 0.3 above it.", "The remaining notes are on the crystal's structure and ground state.", "The gap of a halide in r²SCAN+rVV10 is typically 25 to 35% too narrow, by our tests."], "structure": {"cell": {"a": 8.577, "c": 14.032}, "sites": [["Rb", "8h", 0.1575, 0.6575, 0], ["K", "4a", 0, 0, 0.25], ["Zn", "4b", 0, 0.5, 0.25], ["Cl", "4c", 0, 0, 0], ["Cl", "16l", 0.149, 0.649, 0.3457]], "relaxed_in": "r²SCAN+rVV10", "starting_structure": "a calculated one from the Alexandria database"}, "values": {"refractive_index_at_long_wavelengths": 1.63, "electronic_permittivity": 2.66, "refractive_index_at_589_nm": 1.65, "birefringence_at_long_wavelengths": 0.003, "birefringence_at_589_nm": 0.003, "abbe_number": 49, "onset_of_direct_absorption_at_1_per_μm_eV": 5.86, "onset_above_band_gap_eV": 0.11, "onset_of_direct_absorption_at_10_per_μm_eV": 6.92, "direct_absorption_at_589_nm_per_μm": 0, "efficiency_of_an_ideal_solar_cell_0.5_μm_thick_by_direct_absorption_percent": 0.0}, "ground_state": {"method": "r²SCAN+rVV10", "program": "dft", "energy_above_hull_meV_per_atom": 20, "magnetic_order": "none"}, "notes_on_the_results": {"notes": ["Every transition is moved up by 0.81 eV, which makes the least direct gap 5.78 eV, as in HSE06. The band gap in HSE06 is 5.75 eV, and without phonons nothing is absorbed between the two.", "The transition across r²SCAN+rVV10's least direct gap, at Γ, is allowed: its Kane energy 2|p|²/m is 1.68 eV, as a mean over polarisations (2.5 across c and 0.00 along c). That is summed over the 2 transitions within about 0.03 eV of the lowest. Another strong transition lies only 0.13 eV higher, and isn't counted.", "Some polarisation reaches 1 per μm at 5.82 eV, and at 5.94 eV all of them do, a spread of 0.12 eV. By axis, it is first reached at 5.82 eV across c and 5.94 eV along c.", "Up to 13 eV, the mean ε₂, smoothed by 0.1 eV, has peaks of 2.0 at 8.1 eV, 4.6 at 9.4 eV and 3.4 at 11.1 eV."]}, "run_times": {"this_property": ["HSE06 single point with band energies (18 atoms, 16 k-points, bands at 3 k-points): 27 s on 16 vCPUs (Intel Xeon).", "r²SCAN+rVV10 single point with independent-particle optics (18 atoms, 32 k-points, 166 bands, k·p interpolation between the k-points): 86 s on 4 vCPUs (Intel Xeon).", "r²SCAN+rVV10 single point with independent-particle optics (18 atoms, 32 k-points, 1 k-point for the optics, 51 empty bands): 72 s on 4 vCPUs (Intel Xeon).", "Together these used 18 vCPU-minutes."]}}